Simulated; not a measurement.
{"formula": "Y5Sn13", "space_group": "Immm", "property": "orbital make-up of the electronic states", "method": {"name": "r²SCAN, with Löwdin's projections of the states", "program": "our DFT code", "known_error": "In our tests on 61 crystals, our DFT code and VASP agreed within 0.05 eV on a centre and 1 point on a share nine times in ten, but another choice of orbitals often changes a share by 10 to 60% of itself, and typically moves a centre by 0.1 eV, or by 0.3 for an early metal's d and 0.7 for a metal's p."}, "notes": ["Our DFT code projects the states on free atoms' orbitals, made orthogonal by Löwdin's method, and our own script averages over energy, so counts and shares are approximate.", "A shell's centre is the mean energy of the middle 80% of its filled states, over all its element's atoms, and its marks are the means around their 10% and 90% points. Its count includes its share of the bonds, so a formally empty shell has one too.", "Energies are from the Fermi level, and states are counted down to −17 eV. A shell may have gaps between its marks, so its centre is a mean and needn't be a level. Weight in a distant band can pull a mark far out, and the centre too.", "Densities of states are of both spins, and are converged to about 5%, except beside narrow peaks and in dips. Those at the Fermi level are averaged over about 0.1 eV, so beside a steep edge they take in its tail.", "The rest of the states lies in shells that aren't named, such as most elements' outer s, or in no orbital, as between the atoms. Most metals' empty p shells aren't projected on, so their neighbours' counts and shares take in part of that weight.", "The d shell of Y is wide enough to take in part of the neighbours' states, so its weight in the filled states and at the Fermi level can be too high.", "These states are calculated without spin–orbit coupling, which would split Sn 5p.", "The remaining notes are on the crystal's structure and ground state.", "r²SCAN puts grey tin, the reference for Sn, about 0.1 eV per atom too far below white tin, the metal (against the real difference in Mehl et al., arXiv:2010.07168). So a metal's formation energy can be about 0.1 eV too high for each Sn atom, as our fit to measured intermetallics also finds, with a wide scatter. That changes its energy above the hull only where elemental Sn is a competing phase."], "values": {"filled_shells": {"Y 4d": {"electrons_per_atom": 2.3, "centre_eV": -2.3, "lower_mark_eV": -7.1, "upper_mark_eV": -0.5}, "Sn 5s": {"electrons_per_atom": 1.4, "centre_eV": -7.24, "lower_mark_eV": -9.8, "upper_mark_eV": -3.0}, "Sn 5p": {"electrons_per_atom": 2.6, "centre_eV": -2.84, "lower_mark_eV": -7.4, "upper_mark_eV": -0.8}}, "states_at_the_fermi_level_per_eV_per_atom": 0.37, "mean_states_per_eV_per_atom_in_ranges_from_the_fermi_level": {"−1.5 to 0 eV": 0.53, "−0.3 to 0 eV": 0.38, "0 to 0.3 eV": 0.32, "0 to 1.5 eV": 0.44}, "shares_at_the_fermi_level_percent": {"Sn 5p": 54, "Y 4d": 34, "Sn 5s": 9, "the rest": 3}, "states_at_the_fermi_level_per_eV_per_atom_of_its_element": {"Y 4d": 0.45, "Sn 5s": 0.045, "Sn 5p": 0.28}}, "structure": {"cell": {"a": 4.375, "b": 4.42, "c": 49.05}, "sites": [["Y", "2a", 0, 0, 0], ["Y", "4i", 0, 0, 0.3974], ["Y", "4j", 0.5, 0, 0.3279], ["Sn", "2c", 0.5, 0.5, 0], ["Sn", "4i", 0, 0, 0.1164], ["Sn", "4i", 0, 0, 0.2204], ["Sn", "4i", 0, 0, 0.2792], ["Sn", "4j", 0.5, 0, 0.0526], ["Sn", "4j", 0.5, 0, 0.1569], ["Sn", "4j", 0.5, 0, 0.4477]], "relaxed_in": "r²SCAN", "starting_structure": "a guess, made by putting other elements into another crystal's structure, and relaxing or resizing it with learned potentials"}, "ground_state": {"method": "r²SCAN", "program": "our DFT code", "energy_above_hull_meV_per_atom": 12, "magnetic_order": "none"}, "notes_on_the_results": {"notes": ["Within 1.5 eV of the Fermi level the density of states, per eV and atom and averaged over about 0.1 eV, is highest (0.81) at −1.45 eV. Within 1.5 eV of the Fermi level it is lowest (0.30) at +0.30 eV."]}, "run_times": {"this_property": ["Our DFT code, r²SCAN single point with density of states (18 atoms, 8×8×8 k-mesh, 15×15×15 k-mesh for the density of states): 11 min on 16 vCPUs (AMD EPYC)."]}}